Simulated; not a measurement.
{"formula": "Li2TcF6", "space_group": "P-31m", "property": "relaxed structure and formation energy", "method": {"name": "r²SCAN", "program": "dft", "known_error": "On oxides and halides in our tests, it missed measured formation enthalpies by 0.07 eV per atom and volumes by 1% on average. Its competing phases and elements may have used any of our builds. Put on one zero, their energies agreed within 0.13 meV per atom in nine of ten, but about one magnetic run in fifty ended in another state."}, "notes": ["A learned potential took the relaxation's first steps, and DFT finished it. No distortion of lower symmetry was looked for, except any that an order of spins or orbitals brings, so the crystal may be unstable against one.", "The hull is built from a list of measured and predicted phases of these elements, in the same method. Most of those were relaxed by a learned potential and then loosely by DFT, which in a few left the potential's cell as it was.", "In our tests the cohesive energies of 22 transition metals missed by 0.4 eV per atom on average, and a compound carries its elements' errors in proportion.", "The density takes Tc's mass number as 98.", "The formation energy is relative to bcc Li, hcp Tc and F₂ molecules.", "Technetium has no stable isotope, so this crystal is radioactive.", "Its gap is called direct or indirect in the zone of the magnetic cell, which is twice as large as the crystal's primitive cell and folds its bands.", "r²SCAN can choose the wrong magnetic order, or give one to a crystal that really has none."], "caution": "Some of these results are doubtful; see the notes after them.", "structure": {"cell": {"a": 4.907, "c": 4.493}, "sites": [["Li", "2c", "1/3", "2/3", 0], ["Tc", "1b", 0, 0, 0.5], ["F", "6k", 0.3233, 0, 0.2485]], "relaxed_in": "r²SCAN", "before_relaxation": {"source": "a calculated one, made by putting other elements into a structure from the Materials Project or the Crystallography Open Database and relaxing it with the learned potential PET-OMat", "space_group": "P-31m", "cell": {"a": 4.971, "c": 4.578}, "sites": [["Li", "2c", "1/3", "2/3", 0], ["Tc", "1b", 0, 0, 0.5], ["F", "6k", 0.3204, 0, 0.2504]]}}, "values": {"formation_energy_eV_per_atom": -2.842, "energy_above_hull_meV_per_atom": 0, "cohesive_energy_eV_per_atom": 4.47, "band_gap_eV": 2.85, "gap_is_direct": true, "least_direct_gap_eV": 2.85, "density_g_per_cm3": 4.0, "volume_Å3_per_atom": 10.41, "magnetic_order": "antiferromagnetic", "kind_of_order_is_decided_in_this_method": true, "net_moment_μB_per_formula_unit": 0.0, "dimensions_of_bonding": 3, "is_polar": false, "nearest_neighbours_Å": {"Tc–F": 1.95, "Li–F": 2.0}, "neighbours": {"Li": "6 F at 2.00 Å [LiF₆ octahedron]", "Tc": "6 F at 1.95 Å [TcF₆ octahedron]", "F": "1 Tc at 1.95 Å and 2 Li at 2.00 Å"}, "shortest_distances_of_other_pairs_Å": {"Li–Li": 2.83, "Li–Tc": 3.62}, "lowest_mixture_of_other_formulas": [{"formula": "LiTcF5", "space_group": "C2/c", "share_of_atoms": 0.778, "formation_energy_eV_per_atom": -2.655, "structure_is_from": "Alexandria"}, {"formula": "LiF", "space_group": "Fm-3m", "share_of_atoms": 0.222, "formation_energy_eV_per_atom": -3.171, "structure_is_from": "the Materials Project"}], "energy_above_that_mixture_meV_per_atom": -72}, "notes_on_the_results": {"notes": ["Through its 6 F, Li shares edges with 3 Li, and corners with 6 Tc. Through its 6 F, Tc shares corners with 12 Li.", "Another structure of this formula, one built by analogy with a form of Li₂RuF₆, in space group P4_2/mnm, lies 2 meV per atom above the crystal, which counts as a tie, and its volume is about 5% larger.", "Without a U, the gap in r²SCAN of a compound with moments on an open d shell can be several times too narrow."]}, "run_times": {"relaxation_and_ground_state": ["r²SCAN single point, 10 runs: from 4 s (9 atoms, 80 k-points, spin-polarised, light settings) to 14 s (9 atoms, 576 k-points, spin-polarised) on 4 vCPUs, summing to 80 s.", "r²SCAN single point, 3 runs (spin-polarised): from 5 s (36 atoms, 32 k-points, light settings) to 8 s (18 atoms, 324 k-points) on 16 vCPUs (AMD EPYC), summing to 20 s.", "r²SCAN relaxation (9 atoms, 5×5×5 k-mesh, spin-polarised, 6 steps): 8 s on 4 vCPUs (AMD EPYC).", "r²SCAN single point with band energies, 2 runs (18 atoms, 324 k-points, spin-polarised): 12 s (bands at 116 k-points) and 19 s (bands at 54 k-points) on 16 vCPUs (AMD EPYC).", "Together these used 19 vCPU-minutes."]}}